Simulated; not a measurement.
{"formula": "Ti2ZnSn", "space_group": "I4/mmm", "property": "relaxed structure and formation energy", "method": {"name": "r²SCAN", "program": "dft", "known_error": "On alloys and other crystals with few anions or none in our tests, it missed measured formation enthalpies by 0.05 eV per atom and volumes by 1.5% on average. Its competing phases and elements may have used any of our builds. Put on one zero, their energies agreed within 0.13 meV per atom in nine of ten, but about one magnetic run in fifty ended in another state."}, "notes": ["A learned potential took the relaxation's first steps, and DFT finished it. No distortion of lower symmetry was looked for, except any that an order of spins or orbitals brings, so the crystal may be unstable against one.", "The values with spin–orbit coupling rest on a further run, with no atom moved. All the others leave it out.", "The hull is built from a list of measured and predicted phases of these elements, in the same method. Most of those were relaxed by a learned potential and then loosely by DFT, which in a few left the potential's cell as it was.", "In our tests the cohesive energies of 22 transition metals missed by 0.4 eV per atom on average, and a compound carries its elements' errors in proportion.", "The states at the Fermi level are averaged over about 0.1 eV.", "The formation energy is relative to ω-Ti (lower in r²SCAN than its usual form), hcp Zn and grey Sn.", "Our list of phases has no other structure of this formula, so none was compared.", "r²SCAN puts grey tin, the reference for Sn, about 0.1 eV per atom too far below white tin, the metal (against the real difference in Mehl et al., arXiv:2010.07168). So a metal's formation energy can be about 0.1 eV too high for each Sn atom, as our fit to measured intermetallics also finds, with a wide scatter. That changes its energy above the hull only where elemental Sn is a competing phase."], "structure": {"cell": {"a": 4.054, "c": 8.283}, "sites": [["Ti", "4d", 0, 0.5, 0.25], ["Zn", "2a", 0, 0, 0], ["Sn", "2b", 0, 0, 0.5]], "relaxed_in": "r²SCAN", "before_relaxation": {"source": "a calculated one from the Alexandria database", "space_group": "I4/mmm", "cell": {"a": 4.082, "c": 8.297}, "sites": [["Ti", "4d", 0, 0.5, 0.25], ["Zn", "2a", 0, 0, 0], ["Sn", "2b", 0, 0, 0.5]]}}, "values": {"formation_energy_eV_per_atom": -0.325, "energy_above_hull_meV_per_atom": 66, "cohesive_energy_eV_per_atom": 3.85, "band_gap_eV": 0.0, "states_at_fermi_level_per_eV_per_atom": 0.69, "unenhanced_sommerfeld_coefficient_mJ_per_K2_per_mol_of_atoms": 1.62, "density_g_per_cm3": 6.83, "volume_Å3_per_atom": 17.02, "magnetic_order": "none", "list_of_orders": [{"order": "spins opposed in none of the Ti–Ti pairs at 2.87 Å and all at 4.14 Å (0.3 μB on Ti)", "energy_meV_per_magnetic_atom": -5.7}, {"order": "spins opposed in all of the Ti–Ti pairs at 2.87 Å and all at 4.14 Å (0.4 μB on Ti)", "energy_meV_per_magnetic_atom": -4.9}, {"order": "parallel spins (0.1 μB on Ti)", "energy_meV_per_magnetic_atom": -1.4}, {"order": "spins opposed in half of the Ti–Ti pairs at 2.87 Å and all at 4.14 Å (0.2 μB on Ti)", "energy_meV_per_magnetic_atom": -0.9}, {"order": "no moments", "energy_meV_per_magnetic_atom": 0}], "formation_energy_with_spin_orbit_eV_per_atom": -0.325, "band_gap_with_spin_orbit_eV": 0.0, "states_at_fermi_level_with_spin_orbit_per_eV_per_atom": 0.69, "dimensions_of_bonding": 3, "is_polar": false, "nearest_neighbours_Å": {"Ti–Ti": 2.87, "Zn–Sn": 2.87}, "neighbours": {"Ti": "4 Ti at 2.87 Å, 4 Zn at 2.90 Å and 4 Sn at 2.90 Å [cuboctahedron]", "Zn": "4 Sn at 2.87 Å and 8 Ti at 2.90 Å [cuboctahedron]", "Sn": "4 Zn at 2.87 Å and 8 Ti at 2.90 Å [cuboctahedron]"}, "lowest_mixture_of_other_formulas": [{"formula": "Ti5ZnSn3", "space_group": "P6_3/mcm", "share_of_atoms": 0.75, "formation_energy_eV_per_atom": -0.424, "structure_is_by_analogy": true}, {"formula": "TiZn2", "space_group": "P6_3/mmc", "share_of_atoms": 0.25, "formation_energy_eV_per_atom": -0.29, "structure_is_from": "the Materials Project"}], "energy_above_that_mixture_meV_per_atom": 66}, "notes_on_the_results": {"notes": ["This is the lowest state found from ten collinear starts. The list's distances and energies, per Ti, are from rougher runs with fewer k-points, on the structure relaxed from parallel spins. With the two compared states relaxed and with the full k-points, the lowest of them loses its moments."]}, "run_times": {"relaxation_and_ground_state": ["The learned potential PET-MAD, first guess at the structure, which DFT may not use (4 atoms): 23 s on 4 vCPUs (Intel Xeon).", "r²SCAN single point, 11 runs: from 4 s (4 atoms, 432 k-points, light settings) to 15 s (8 atoms, 216 k-points, spin-polarised, light settings) on 4 vCPUs (AMD EPYC), summing to 1.7 min.", "r²SCAN single point, 4 runs (8 atoms, spin-polarised): from 10 s (288 k-points, light settings) to 24 s (1,600 k-points) on 16 vCPUs (AMD EPYC), summing to 67 s.", "r²SCAN relaxation, 2 runs (4 atoms, 600 k-points, spin-polarised, 5 steps): 15 to 17 s each on 4 vCPUs (AMD EPYC).", "r²SCAN relaxation, 3 runs (4 atoms, 3,200 k-points): from 8 s (4 steps) to 17 s (spin-polarised, 5 steps) on 16 vCPUs (AMD EPYC), summing to 40 s.", "r²SCAN single point with band energies (4 atoms, 800 k-points, bands at 278 k-points): 11 s on 4 vCPUs (AMD EPYC).", "r²SCAN single point with density of states (4 atoms, 2,025 k-points): 14 s on 4 vCPUs (AMD EPYC).", "r²SCAN+SOC single point with density of states (4 atoms, 2,025 k-points): 13 s on 16 vCPUs (AMD EPYC).", "Together these used 44 vCPU-minutes."]}}